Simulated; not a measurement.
{"series": "Interstitials in the middle of the oxide, in a stack of monoclinic HfO₂(010) between W(110) electrodes, by the element", "what_changes": "the element", "about": "These values are gathered from the members' own records, and the series may have further members that aren't given here. A pair of members is compared in the methods that have both. The methods disagree on it if two put it in opposite orders, each by more than any stated margin, and it's otherwise too close to tell if one is within that margin. Signs are counted likewise. A percentage is null where the mean size is within the margin. Agreement between methods doesn't show that they're right.", "quantities": [{"quantity": "the formation energy at the electrode's Fermi level, with atoms from their elements, in eV", "methods_and_checks": ["Plane-wave PAW DFT, with waves that fade out about a cutoff of 510 eV and end at 561, a shifted 2×2×1 k-mesh and 0.2 eV of Gaussian smearing, extrapolated to none. The meta-GGA r²SCAN relaxed all the atoms, and so did the screened hybrid HSE06 for a defect that was put over 3.5 Å into the oxide. The other values, with the meta-GGA LAK's and the GGA PBEsol's, are single points on r²SCAN's structures. Each functional's last run had a search for lower electronic states, and a free spin unless a note says otherwise. A hybrid gives the oxide the widest gap of these, and is the least suited to the metal. Against 10 measured barriers for electrons, in stacks with stoichiometric interfaces, HSE06 was 1.34 eV off on average (42% of their size), mostly too low. That failed our check, as it did no better between like cases than predicting no change. Against 8 measured barriers for electrons, in stacks with oxidised interfaces, HSE06 was 0.80 eV off on average (25% of their size), mostly too low. That failed our check, as it did no better between like cases than predicting no change. A defect's shift of the barrier had the measured sign in 9 of 9 cases in HSE06, as a median over sites, though 7 of those medians were under 0.1 eV. No formation energy or size of a shift was checked. The cell is neutral, so any charge on the defect comes from the electrodes, whose Fermi level sets it. Every value is for this cell's 9.4 × 10¹³ defects per cm², with no correction to a lone defect. Inside the oxide that density favours smaller charges, lowers a positive defect's levels and raises a negative one's. No value has vibrations or temperature."], "members": [{"member": "H, 10.2 Å from the electrode's outer plane at interface 2, in the monoclinic HfO₂", "note": "Its charge state is +1 in HSE06 and −1 in LAK and r²SCAN. In LAK charge +1 is only 0.07 eV higher.", "HSE06": 1.38, "LAK": 1.54, "r²SCAN": 1.41}, {"member": "O, 10.2 Å from the electrode's outer plane at interface 2, in the monoclinic HfO₂", "note": "Its charge state is −2 in HSE06, LAK and r²SCAN. By a continuum model that is good to about a factor of two, with a charge of −2 its periodic copies raise the formation energy by roughly 0.3 eV, against a lone defect's between the same electrodes.", "HSE06": -1.21, "LAK": -1.46, "r²SCAN": -1.65}], "agreement": {"margin": 0.05, "all methods": {"on_each_member's_sign": {"agree": 2, "disagree": 0}, "on_each_pair's_order": {"agree": 1, "disagree": 0}}, "LAK against HSE06": {"on_each_member's_sign": {"agree": 2, "disagree": 0}, "on_each_pair's_order": {"agree": 1, "disagree": 0}, "mean_difference": -0.045, "mean_absolute_difference_as_percent_of_the_mean_size": 15.8, "mean_absolute_difference_in_changes_between_members_as_percent_of_their_mean_size": 15.8}, "r²SCAN against HSE06": {"on_each_member's_sign": {"agree": 2, "disagree": 0}, "on_each_pair's_order": {"agree": 1, "disagree": 0}, "mean_difference": -0.205, "mean_absolute_difference_as_percent_of_the_mean_size": 18.1, "mean_absolute_difference_in_changes_between_members_as_percent_of_their_mean_size": 18.1}}}]}